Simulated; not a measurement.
{"formula": "CaNb2O(P4O13)(P2O7)", "space_group": "C2/m", "property": "dielectric response", "method": {"name": "r²SCAN perturbation theory, at 0 K", "program": "dft", "known_error": "In our tests against measurements, in r²SCAN, electronic permittivities under 5, in transition metals' compounds, were typically 10% off (4 crystals), and static ones under 20 were 4% off (85, mostly measured at room temperature)."}, "notes": ["The indices and the reflectance, at normal incidence, hold well below the gap and above the vibrations, and the polarisability is by Clausius and Mossotti's relation. A single permittivity is a mean over directions, and the single index and the reflectance follow from the mean electronic permittivity. The principal indices are listed lowest first, and the birefringence is their spread.", "Tensors have x along a and y in the plane of a and b, and a Born tensor is that of the atom at its site's listed position, with a row for each direction of the field. An element's sites are numbered in the structure's order.", "The listed frequencies are harmonic, at Γ and transverse, with each degenerate set given once. Stability away from Γ wasn't calculated.", "The remaining notes are on the crystal's structure and ground state.", "The gap in r²SCAN is typically 20 to 30% too narrow, by our tests."], "values": {"static_permittivity": 8.19, "electronic_permittivity": 2.84, "ionic_permittivity": 5.35, "refractive_index": 1.69, "principal_refractive_indices": [1.65, 1.7, 1.706], "birefringence": 0.056, "reflectance_below_the_gap": 0.065, "electronic_polarisability_Å3_per_formula_unit": 39.8, "static_permittivity_tensor": [[7.86, 0, 0.68], [0, 9.14, 0], [0.68, 0, 7.59]], "electronic_permittivity_tensor": [[2.77, 0, 0.08], [0, 2.91, 0], [0.08, 0, 2.84]], "born_charges_e": [{"site": "Ca", "mean": 2.79, "tensor": [[2.55, 0, 0.07], [0, 2.94, 0], [-0.18, 0, 2.89]]}, {"site": "Nb1", "mean": 6.9, "tensor": [[6.13, 0, 0.53], [0, 7.88, 0], [0.13, 0, 6.69]]}, {"site": "Nb2", "mean": 5.78, "tensor": [[5.96, 0, 0.09], [0, 6.09, 0], [1.15, 0, 5.31]]}, {"site": "P1", "mean": 4.29, "tensor": [[4.76, 0, -0.67], [0, 4.93, 0], [0.22, 0, 3.18]]}, {"site": "P2", "mean": 4.66, "tensor": [[5.08, 0, 0.44], [0, 5.42, 0], [-0.78, 0, 3.48]]}, {"site": "P3", "mean": 3.89, "tensor": [[3.94, 0.75, 0.51], [0.33, 3.49, 0.73], [-0.07, -0.54, 4.24]]}, {"site": "P4", "mean": 4.34, "tensor": [[4.38, -0.49, 0.37], [-1.18, 3.68, 0.17], [0.55, -0.46, 4.96]]}, {"site": "O1", "mean": -1.82, "tensor": [[-1.46, 0, -1.0], [0, -1.02, 0], [-1.06, 0, -2.99]]}, {"site": "O2", "mean": -1.5, "tensor": [[-1.26, 0, 0.4], [0, -1.24, 0], [0.27, 0, -1.99]]}, {"site": "O3", "mean": -2.05, "tensor": [[-3.5, 0, -1.44], [0, -1.12, 0], [-0.77, 0, -1.53]]}, {"site": "O4", "mean": -1.58, "tensor": [[-0.9, 0, 0.35], [0, -0.84, 0], [0.42, 0, -3.0]]}, {"site": "O5", "mean": -1.89, "tensor": [[-1.54, 0, 0.86], [0, -1.21, 0], [0.71, 0, -2.93]]}, {"site": "O6", "mean": -1.88, "tensor": [[-2.6, 0.23, 0.97], [0.53, -1.06, -0.25], [1.31, -0.14, -1.98]]}, {"site": "O7", "mean": -2.31, "tensor": [[-1.39, 0.07, -1.27], [0.16, -1.02, 0.14], [-1.23, 0.1, -4.51]]}, {"site": "O8", "mean": -2.38, "tensor": [[-2.44, -1.73, 0.32], [-1.94, -3.73, 0.47], [0.51, 0.51, -0.97]]}, {"site": "O9", "mean": -2.22, "tensor": [[-2.14, 1.39, 0.65], [1.75, -3.37, -1.0], [0.39, -0.55, -1.13]]}, {"site": "O10", "mean": -1.94, "tensor": [[-2.09, -1.43, -0.51], [-1.2, -2.48, -0.68], [-0.4, -0.56, -1.24]]}, {"site": "O11", "mean": -1.48, "tensor": [[-1.5, 0.49, -0.06], [0.53, -1.68, -0.11], [0.01, 0.04, -1.26]]}, {"site": "O12", "mean": -1.6, "tensor": [[-1.5, -0.44, -0.25], [-0.34, -1.88, -0.34], [-0.31, -0.33, -1.41]]}, {"site": "O13", "mean": -2.22, "tensor": [[-2.58, 1.8, -0.54], [1.76, -2.85, 0.5], [-0.83, 0.78, -1.24]]}], "infrared_active_frequencies_cm-1": [46, 65, 78, 83, 90, 99, 113, 130, 134, 135, 153, 165, 168, 170, 178, 179, 188, 194, 205, 222, 224, 227, 245, 258, 259, 272, 274, 278, 283, 286, 294, 295, 307, 309, 323, 326, 343, 344, 355, 355, 383, 388, 390, 406, 407, 417, 426, 479, 486, 498, 501, 517, 521, 544, 562, 571, 578, 587, 602, 613, 627, 636, 691, 723, 752, 797, 904, 919, 919, 937, 954, 996, 1009, 1020, 1068, 1079, 1099, 1108, 1118, 1162, 1201, 1238, 1257, 1267, 1272, 1272, 1324], "permittivity_that_each_adds": [0.04, 0.0, 0.04, 0.0, 0.01, 0.03, 0.0, 0.04, 0.06, 0.0, 0.01, 0.08, 0.0, 0.08, 0.01, 0.05, 0.13, 0.0, 0.14, 0.06, 0.02, 0.02, 0.41, 0.17, 0.15, 0.02, 0.2, 0.32, 0.47, 0.18, 0.09, 0.32, 0.02, 0.33, 0.1, 0.04, 0.15, 0.0, 0.05, 0.0, 0.0, 0.01, 0.0, 0.03, 0.01, 0.04, 0.08, 0.01, 0.14, 0.05, 0.0, 0.02, 0.03, 0.05, 0.0, 0.0, 0.0, 0.0, 0.0, 0.0, 0.0, 0.0, 0.0, 0.0, 0.0, 0.02, 0.24, 0.13, 0.13, 0.04, 0.06, 0.09, 0.18, 0.01, 0.0, 0.01, 0.01, 0.0, 0.0, 0.0, 0.0, 0.0, 0.04, 0.01, 0.04, 0.01, 0.0], "other_optical_frequencies_cm-1": [34, 42, 43, 62, 66, 67, 71, 93, 102, 102, 114, 119, 137, 142, 142, 153, 165, 171, 179, 189, 195, 195, 203, 211, 236, 237, 240, 240, 255, 259, 275, 279, 288, 290, 300, 313, 315, 332, 333, 349, 356, 362, 373, 388, 397, 402, 406, 407, 429, 437, 467, 489, 501, 510, 526, 527, 530, 563, 571, 578, 598, 603, 618, 629, 639, 703, 726, 745, 808, 904, 913, 914, 941, 945, 961, 993, 1003, 1031, 1066, 1098, 1109, 1117, 1151, 1165, 1240, 1260, 1272, 1277, 1287, 1317], "highest_polar_longitudinal_frequency_cm-1": 1330}, "structure": {"cell": {"a": 13.336, "b": 10.656, "c": 12.419, "beta": 96.1}, "sites": [["Ca", "4i", 0.2247, 0, 0.6363], ["Nb", "4g", 0, 0.2449, 0], ["Nb", "4i", 0.2862, 0, 0.3215], ["P", "4i", 0.1402, 0, 0.9091], ["P", "4i", 0.3431, 0, 0.0428], ["P", "8j", 0.0602, 0.2632, 0.6027], ["P", "8j", 0.1101, 0.2399, 0.2674], ["O", "4h", 0, 0.3302, 0.5], ["O", "4i", 0.1265, 0, 0.7897], ["O", "4i", 0.2593, 0, 0.9424], ["O", "4i", 0.2774, 0, 0.4589], ["O", "4i", 0.2971, 0, 0.1459], ["O", "8j", 0.0237, 0.1946, 0.3381], ["O", "8j", 0.0571, 0.2394, 0.1498], ["O", "8j", 0.0946, 0.3817, 0.9726], ["O", "8j", 0.0987, 0.116, 0.9647], ["O", "8j", 0.1018, 0.3692, 0.6756], ["O", "8j", 0.1308, 0.1688, 0.5689], ["O", "8j", 0.1506, 0.3639, 0.3005], ["O", "8j", 0.1845, 0.1317, 0.2778]], "relaxed_in": "r²SCAN", "starting_structure": "a measured one from the Crystallography Open Database"}, "ground_state": {"method": "r²SCAN", "program": "dft", "energy_above_hull_meV_per_atom": 0, "magnetic_order": "none"}, "notes_on_the_results": {"notes": ["Of the 5.35 that the ions add to the mean permittivity, 0.47 comes from the vibration at 283 cm⁻¹ (kinetic energy 43% O, 31% Nb and 20% Ca). The lowest vibration that adds 0.1 or more is at 188 cm⁻¹ (74% O and 11% P), and adds 0.13. The polar vibrations' mean frequency, weighted by what each adds and taken over inverse squares, is 281 cm⁻¹. That leaves out those under 99 cm⁻¹, which together add only 0.10.", "The lowest optical vibration's kinetic energy is 67% O, 21% Nb and 12% P, and the highest one's 61% O and 39% P.", "The structure's symmetry forbids piezoelectricity."]}, "run_times": {"this_property": ["r²SCAN DFPT Γ-point phonons, permittivity and Born charges with their ground state (60 atoms, 24 k-points, further k-points of its own for the field's response): 6.3 min on 16 vCPUs (AMD EPYC)."]}}